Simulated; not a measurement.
{"formula": "Ca5Ge2P6", "space_group": "Pbam", "property": "effective masses", "method": {"name": "r²SCAN without spin–orbit coupling or phonons, as the bare bands' conductivity masses, averaged over each edge's carriers at 300 K", "program": "The DFT code and BoltzTraP2 26.3.1"}, "notes": ["A carrier's mass is the harmonic mean over directions.", "The distance to the next band is the least at one k-point, among the states within 0.1 eV of the edge.", "Spin–orbit coupling splits a degenerate valence top, and can make the holes' density-of-states mass lighter.", "Coordinates of k are in the reciprocal axes of the conventional cell."], "caution": "Some of these results are doubtful; see the notes after them.", "structure": {"cell": {"a": 10.996, "b": 13.564, "c": 3.9}, "sites": [["Ca", "2a", 0, 0, 0], ["Ca", "4g", 0.071, 0.2481, 0], ["Ca", "4g", 0.161, 0.5073, 0], ["Ge", "4h", 0.1786, 0.7174, 0.5], ["P", "4g", 0.1822, 0.8263, 0], ["P", "4h", 0.0123, 0.6135, 0.5], ["P", "4h", 0.1587, 0.1009, 0.5]], "relaxed_in": "r²SCAN", "starting_structure": "a calculated one from the Alexandria database"}, "values": {"electron_mass_mₑ": 0.18, "electron_masses_by_direction_mₑ": {"along c": 0.11, "along b": 0.16, "along a": 0.73}, "electron_density_of_states_mass_mₑ": 0.21, "effective_density_of_conduction_states_at_300_K_per_cm3": 2.4e+18, "conduction_bottom_at": "Γ", "distance_to_the_next_conduction_band_eV": 0.45, "hole_mass_mₑ": 0.53, "hole_masses_by_direction_mₑ": {"along c": 0.2, "along b": 1.7, "along a": 12}, "hole_density_of_states_mass_mₑ": 2.2, "effective_density_of_valence_states_at_300_K_per_cm3": 8e+19, "valence_top_at": "zone-boundary point k = (0.5, 0.5, 0)", "distance_to_the_next_valence_band_eV": 0.0}, "ground_state": {"method": "r²SCAN", "program": "dft", "energy_above_hull_meV_per_atom": 49, "magnetic_order": "none"}, "notes_on_the_results": {"notes": ["Two bands meet at the valence top.", "The gap of these bands, 0.10 eV, is well under HSE06's with spin–orbit coupling, 0.46, so a light band's mass is probably too light.", "The remaining notes are on the crystal's structure and ground state.", "In r²SCAN, a gap as narrow as this crystal's is often half the real one, or less."], "on_the_method": {"known_error": "These bands' gap is far from HSE06's, which our tests don't cover, and a light band's mass can then be off by a factor of two or more."}}, "run_times": {"this_property": ["r²SCAN single point with band energies, 6 runs (26 atoms, 48 k-points): from 12 s (bands at 28 k-points) to 63 s (bands at 320 k-points) on 16 vCPUs (AMD EPYC), summing to 4.0 min.", "BoltzTraP2, band interpolation and Boltzmann transport (26 atoms, 9 bands, 534 irreducible k-points): 18 s on 4 vCPUs (AMD EPYC).", "Together these used 66 vCPU-minutes."]}}